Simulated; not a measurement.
{"formula": "Ba2SrRhO6", "space_group": "C2/m", "property": "effective masses", "method": {"name": "r²SCAN without spin–orbit coupling or phonons, as the bare bands' conductivity masses, averaged over each edge's carriers at 300 K", "program": "The DFT code and BoltzTraP2 26.3.1", "known_error": "We have no test on magnets or on bands as narrow as its holes', whose masses depend strongly on the functional, and whose real carriers often hop as small polarons."}, "notes": ["A carrier's mass is the harmonic mean over directions.", "The distance to the next band is the least at one k-point, among the states within 0.1 eV of the edge.", "The masses are averaged over magnetic domains.", "The moments are held in their order, which a real crystal may have lost at 300 K. Another order, even of nearly the same energy, can halve or double a heavy mass.", "The remaining notes are on the crystal's structure and ground state.", "r²SCAN can choose the wrong magnetic order, or give one to a crystal that really has none."], "caution": "Some of these results are doubtful; see the notes after them.", "structure": {"cell": {"a": 10.387, "b": 5.984, "c": 6.109, "beta": 125.04}, "sites": [["Ba", "4i", 0.2468, 0, 0.7417], ["Sr", "2a", 0, 0, 0], ["Rh", "2d", 0, 0.5, 0.5], ["O", "4i", 0.2793, 0, 0.2175], ["O", "8j", 0.0343, 0.2732, 0.3149]], "relaxed_in": "r²SCAN", "starting_structure": "a calculated one from the Alexandria database"}, "values": {"electron_mass_mₑ": 1.3, "electron_masses_by_direction_mₑ": {"at 2° from the normal to the bc plane": 0.89, "at 2° from c": 1.6, "along b": 1.7}, "electron_density_of_states_mass_mₑ": 1.5, "effective_density_of_conduction_states_at_300_K_per_cm3": 4.7e+19, "distance_to_the_next_conduction_band_of_its_spin_eV": 0.32, "hole_mass_mₑ": 8.3, "hole_masses_by_direction_mₑ": {"at 5° from a": 5.5, "along b": 9.9, "at 5° from the normal to the ab plane": 13}, "hole_density_of_states_mass_mₑ": 12, "effective_density_of_valence_states_at_300_K_per_cm3": 1e+21, "distance_to_the_next_valence_band_of_its_spin_eV": 0.01}, "ground_state": {"method": "r²SCAN", "program": "dft", "energy_above_hull_meV_per_atom": 0, "magnetic_order": "antiferromagnetic"}, "notes_on_the_results": {"notes": ["HSE06 puts a band edge in another valley, so the masses may differ from these.", "The gap of these bands, 0.65 eV, is well under HSE06's, 1.45, so their edges may be other states than the real ones, or have other shapes.", "The magnetic cell is twice as large as the crystal's primitive cell. That folds the bands, so the next band can be the same one, brought from another wavevector.", "A check of the slopes at some points suggests that the interpolation makes the holes about 8% too heavy.", "The remaining notes are on the crystal's structure and ground state.", "The crystal's relaxation began in space group P2_1/c with 20 atoms in the primitive cell, and ended within 0.03 Å of the higher symmetry of space group C2/m.", "In its magnetic order, a distortion shifts atoms by up to 0.01 Å, which is averaged out in the structure that is given.", "Without a U, the gap in r²SCAN of a compound with moments on an open d shell can be several times too narrow.", "The ground state leaves out spin–orbit coupling, which is strong on Rh, and can change or remove the moments, and with them the order and any gap."]}, "run_times": {"this_property": ["r²SCAN single point with band energies, 6 runs (20 atoms, 120 k-points, spin-polarised): from 18 s (bands at 1 k-point) to 63 s (bands at 292 k-points) on 16 vCPUs (AMD EPYC), summing to 3.9 min.", "BoltzTraP2, band interpolation and Boltzmann transport (20 atoms, 22 bands, 618 irreducible k-points): 16 s on 4 vCPUs (AMD EPYC).", "Together these used 63 vCPU-minutes."]}}